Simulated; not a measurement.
{"formula": "Sr2SnSe5", "space_group": "P2_12_12", "property": "relaxed structure and ground state", "method": {"name": "B3LYP", "program": "dft", "in_general": "The crystal is relaxed with density functional theory in a plane-wave PAW code, using B3LYP, a hybrid functional that was fitted to molecules, with a fifth of exact exchange, with spin. DFT starts from a learned potential's guess (PET-MAD or PET-OMat) where that lies near the starting structure, and from the starting structure too where the guess goes far. A few collinear magnetic orders are tried wherever a moment survives, and the relaxation keeps the starting symmetry unless such an order lowers it. All this is at 0 K, for perfectly ordered crystals, without zero-point energy, spin–orbit coupling, a Hubbard U or long-range dispersion forces. Here r²SCAN relaxes each crystal first and searches its magnetic orders. B3LYP then relaxes it again on a coarser k-mesh, and its energy is corrected to the usual mesh by the change that r²SCAN shows between the two. In HSE06, where we tested it, that leaves an error of about 2 meV per atom in an insulator, and up to 20 in a metal. Where both functionals give a crystal no moments and a gap of over 0.15 eV, and r²SCAN shows that the coarser mesh displaces its structure, that is corrected in the same way."}, "structure": {"cell": {"a": 12.301, "b": 17.192, "c": 8.934}, "sites": [["Sr", "4c", 0.114, 0.1819, 0.2555], ["Sr", "4c", 0.1187, 0.1829, 0.7581], ["Sr", "4c", 0.2431, 0.4345, 0.2432], ["Sr", "4c", 0.2481, 0.43, 0.7468], ["Sn", "4c", 0.0519, 0.6018, 0.5134], ["Sn", "4c", 0.0936, 0.6752, 0.985], ["Se", "2a", 0, 0, 0.3545], ["Se", "2a", 0, 0, 0.8438], ["Se", "2b", 0, 0.5, 0.2926], ["Se", "2b", 0, 0.5, 0.725], ["Se", "4c", 0.0575, 0.8924, 0.508], ["Se", "4c", 0.0611, 0.8949, 0.0052], ["Se", "4c", 0.1158, 0.3282, 0.9977], ["Se", "4c", 0.1285, 0.3219, 0.4948], ["Se", "4c", 0.1257, 0.7342, 0.7234], ["Se", "4c", 0.1348, 0.7538, 0.2197], ["Se", "4c", 0.2437, 0.0769, 0.5129], ["Se", "4c", 0.2454, 0.5731, 0.989]], "relaxed_in": "B3LYP", "starting_structure": "a measured one from the Crystallography Open Database", "before_relaxation": {"space_group": "P2_12_12", "cell": {"a": 12.057, "b": 16.583, "c": 8.639}, "sites": [["Sr", "4c", 0.1148, 0.1787, 0.2545], ["Sr", "4c", 0.1172, 0.1793, 0.7584], ["Sr", "4c", 0.2457, 0.4294, 0.2415], ["Sr", "4c", 0.247, 0.4291, 0.7404], ["Sn", "4c", 0.053, 0.6034, 0.5], ["Sn", "4c", 0.0927, 0.674, 0.9855], ["Se", "2a", 0, 0, 0.3489], ["Se", "2a", 0, 0, 0.8433], ["Se", "2b", 0, 0.5, 0.273], ["Se", "2b", 0, 0.5, 0.7204], ["Se", "4c", 0.0579, 0.8914, 0.5117], ["Se", "4c", 0.061, 0.8933, 0.0115], ["Se", "4c", 0.1179, 0.3254, 0.9945], ["Se", "4c", 0.1279, 0.3186, 0.495], ["Se", "4c", 0.1309, 0.7389, 0.723], ["Se", "4c", 0.1333, 0.7482, 0.2344], ["Se", "4c", 0.2424, 0.0731, 0.5132], ["Se", "4c", 0.2454, 0.5698, 0.9876]]}}, "values": {"volume_Å3_per_atom": 29.52, "density_g_per_cm3": 4.84, "formation_energy_eV_per_atom": -1.3, "band_gap_eV": 2.15, "least_direct_gap_eV": 2.18, "magnetic_order": "none"}, "measured": ["Measured at an unlisted temperature: a = 12.057 Å, b = 16.583 Å and c = 8.639 Å (Assoud et al., Chemistry of Materials, 2004; COD 4000404). The relaxed volume is 9.4% larger. In the measured cell, the relaxed fractional coordinates put every atom within 0.17 Å of its measured place."], "notes_on_the_results": {"notes": ["Relaxed Sr₂SnSe₅: space group P2_12_12, 64 atoms in the primitive cell, 29.52 Å³ per atom, 4.84 g/cm³", "Neighbours: Sr1, Sr2 and Sr3 have 9 Se at 3.23 to 3.81 Å. Sr4 has 9 Se at 3.27 to 3.45 Å. Sn1 has 5 Se (4 at 2.56 to 2.71 and 1 at 3.09 Å). Sn2 has 4 Se (1 at 2.55, 1 at 2.56 and 2 at 2.58 Å) [SnSe₄, with angles of 100, 102, 121 and 135°]. Se1 and Se2 have 2 Se at 2.41 to 2.43 Å (107 to 111° apart) and 4 Sr at 3.44 to 3.55 Å. Se3 and Se4 have 2 Sn at 2.65 to 2.71 Å (87 to 89° apart) and 2 Sr at 3.23 to 3.29 Å. Se5 and Se6 have 1 Se at 2.41 to 2.43 Å and 4 Sr at 3.28 to 3.40 Å. Se7, Se8, Se11 and Se12 have 1 Sn at 2.56 to 2.58 Å and 4 Sr at 3.23 to 3.43 Å. Se9 has 2 Sn at 2.58 and 3.09 Å and 3 Sr (1 at 3.33, 1 at 3.34 and 1 at 3.81 Å). Se10 has 1 Sn at 2.55 Å and 3 Sr (2 at 3.27 and 1 at 3.37 Å). The shortest Sn–Sn distance is 3.73 Å.", "Formation energy: −1.300 eV per atom, from fcc Sr (space group Fm-3m), grey Sn (space group Fd-3m) and trigonal Se (space group P3_121).", "Magnetism: no moments.", "r²SCAN had relaxed the crystal to 27.65 Å³ per atom.", "Band gap (B3LYP): 2.15 eV, indirect, from a point near k = (0.33, 0, 0) to Γ. At their nearest, the two edges' k-points lie 0.17 Å⁻¹ apart. The least direct gap is 2.18 eV, at Γ. On this structure r²SCAN's gap is 1.30 eV, and its least direct gap is 1.32 eV. Here k is in the reciprocal axes of the conventional cell."]}, "run_times": {"this_calculation": ["The learned potential PET-MAD, first guess at the structure, which DFT may not use (64 atoms): 13 s on 4 vCPUs (AMD EPYC).", "r²SCAN single point, 3 runs (64 atoms): from 65 s (8 k-points, spin-polarised) to 1.9 min (45 k-points) on 16 vCPUs, summing to 4.8 min.", "r²SCAN single point (64 atoms, 2 k-points): 33 s on 4 vCPUs (Intel Xeon).", "r²SCAN relaxation (64 atoms, 8 k-points, 8 steps): 98 s on 16 vCPUs (AMD EPYC).", "B3LYP relaxation (64 atoms, 2 k-points, 9 steps): 4.1 min on 32 vCPUs (AMD EPYC).", "r²SCAN single point with band energies, 2 runs (64 atoms, 8 k-points): 74 s (bands at 11 k-points) and 2.5 min (bands at 34 k-points) on 16 vCPUs (AMD EPYC).", "B3LYP single point with band energies (64 atoms, 4 k-points, bands at 1 k-point): 6.3 min on 32 vCPUs (Intel Xeon).", "Together these used 8.3 vCPU-hours."]}}